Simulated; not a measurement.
{"formula": "Ba2Y2O5", "space_group": "C2/m", "property": "surface energy and band edges", "of": {"face": "(0 0 1)", "termination": "half a plane of O, with Ba at 0.13 Å beneath it as cut"}, "method": {"name": "r²SCAN on a slab, with HSE06 for the band edges that are marked so", "program": "dft", "known_error": "In our tests on ten faces, ionisation energies were on average 0.4 eV off in HSE06 and 0.8 in r²SCAN, and up to 1.1 and 1.7 too low (MgO), and seven faces' affinities 0.3 and 0.4 eV off on average, and up to 0.9 and 1.2; the surface energy is untested."}, "notes": ["The cut leaves half of one plane on each side, and a face that ends in a whole plane can have very different values.", "The cut breaks 22.6 Ba–O (2.66 to 2.73 Å) and 3.8 Y–O (2.45 Å) bonds per nm², for the two new faces together.", "The slab is bare and stoichiometric. A learned potential (PET-OMat) chose its cut and starting positions, from which r²SCAN relaxed it, with its middle held. A reconstruction may have been missed.", "The remaining notes are on the crystal's structure and ground state.", "The gap in r²SCAN is typically 20 to 30% too narrow, by our tests."], "caution": "Some of these results are doubtful; see the notes after them.", "structure": {"cell": {"a": 12.346, "b": 4.299, "c": 7.082, "beta": 123.71}, "sites": [["Ba", "4i", 0.3702, 0, 0.0214], ["Y", "4i", 0.1125, 0, 0.4132], ["O", "2a", 0, 0, 0], ["O", "4i", 0.1133, 0, 0.7265], ["O", "4i", 0.3442, 0, 0.6188]], "relaxed_in": "r²SCAN", "starting_structure": "a calculated one from the Alexandria database", "slab": {"atoms": 72, "thickness_A": 23.6, "surface_cell": {"a": 4.3, "b": 12.35, "gamma": 90.0}}}, "values": {"surface_energy_J_per_m2": 0.68, "ionisation_energy_eV": 2.87, "electron_affinity_eV": -0.48, "ionisation_energy_hse06_eV": 3.5, "electron_affinity_hse06_eV": -0.85, "tensile_surface_stress_averaged_over_directions_N_per_m": 1.2, "outer_atoms_move_out_from_slab_middle_A": {"O": -0.24}}, "ground_state": {"method": "r²SCAN", "program": "dft", "energy_above_hull_meV_per_atom": 56, "magnetic_order": "none"}, "notes_on_the_results": {"notes": ["Relaxing forms new Ba–O bonds of 2.45 Å in place of severed ones.", "It moves Ba atoms by up to 1.7 Å, so the values are of a face that has rearranged, and may no longer end as it was cut.", "The slab's lowest empty level lies 0.9 eV below the crystal's conduction band. It isn't counted as a state of the face, since it is bound by under 0.7 eV, if at all, and so probably spreads into the vacuum.", "The remaining notes are on the crystal's structure and ground state.", "Another structure of this formula, one built by analogy in space group Pbam, lies 5 meV per atom below the crystal."]}, "run_times": {"this_property": ["The learned potential PET-OMat, first guess at the structure, which DFT may not use (9 atoms): 13 s on 4 vCPUs (AMD EPYC).", "The learned potential PET-OMat, screening and relaxations of candidate slabs, 3 runs (at most 128 atoms): from 25 s (1 face) to 4.2 min (15 faces) on 16 vCPUs, summing to 5.8 min.", "r²SCAN relaxation in a fixed cell (27 atoms, 12 k-points, cell with vacuum, 6 steps): 22 s on 4 vCPUs (AMD EPYC 9R45).", "r²SCAN single point, 3 runs: from 6 s (9 atoms, 75 k-points) to 42 s (18 atoms, 50 k-points) on 4 vCPUs (Intel Xeon), summing to 84 s.", "r²SCAN relaxation in a fixed cell, 4 runs (cell with vacuum): from 19 s (45 atoms, 6 k-points, 5 steps) to 76 s (72 atoms, 8 k-points, 7 steps) on 16 vCPUs (AMD EPYC), summing to 2.5 min.", "r²SCAN relaxation in a fixed cell (54 atoms, 8 k-points, cell with vacuum, 9 steps): 3.5 min on 4 vCPUs (Intel Xeon Platinum 8124M).", "r²SCAN single point, 4 runs (cell with vacuum): from 12 s (45 atoms, 6 k-points) to 28 s (72 atoms, 10 k-points) on 16 vCPUs (AMD EPYC), summing to 76 s.", "r²SCAN single point, 5 runs: from 7 s (9 atoms, 72 k-points) to 81 s (54 atoms, 10 k-points, cell with vacuum) on 4 vCPUs, summing to 3.0 min.", "r²SCAN single point with band energies, 3 runs (cell with vacuum): from 33 s (36 atoms, 15 k-points, bands at 26 k-points) to 77 s (72 atoms, 10 k-points, bands at 21 k-points) on 16 vCPUs (AMD EPYC), summing to 2.8 min.", "r²SCAN single point with band energies, 2 runs (9 atoms, bands at 1 k-point): 7 s (36 k-points) and 8 s (45 k-points) on 4 vCPUs (AMD EPYC).", "HSE06 single point with band energies (9 atoms, 36 k-points, bands at 3 k-points): 7 s on 16 vCPUs (AMD EPYC 9R45).", "HSE06 single point, 3 runs (cell with vacuum): from 22 s (27 atoms, 6 k-points) to 62 s (45 atoms, 4 k-points) on 16 vCPUs (AMD EPYC), summing to 2.1 min.", "Together these used 4.5 vCPU-hours.", "These runs were for 3 cuts of its faces together."]}}